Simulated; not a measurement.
{"formula": "MgCoSn", "space_group": "P4/nmm", "property": "relaxed structure and formation energy", "method": {"name": "r²SCAN", "program": "dft", "known_error": "On magnetic metals in our tests, it missed measured formation enthalpies by 0.08 eV per atom and volumes by 2% on average. Its competing phases and elements may have used any of our builds. Put on one zero, their energies agreed within 0.13 meV per atom in nine of ten, but about one magnetic run in fifty ended in another state."}, "notes": ["A learned potential took the relaxation's first steps, and DFT finished it. No distortion of lower symmetry was looked for, except any that an order of spins or orbitals brings, so the crystal may be unstable against one.", "The values with spin–orbit coupling rest on a further run, with no atom moved and the spins started along c. All the others leave it out.", "The hull is built from a list of measured and predicted phases of these elements, in the same method. Most of those were relaxed by a learned potential and then loosely by DFT, which in a few left the potential's cell as it was.", "In our tests the cohesive energies of 22 transition metals missed by 0.4 eV per atom on average, and a compound carries its elements' errors in proportion.", "The states at the Fermi level are averaged over about 0.1 eV.", "The formation energy is relative to hcp Mg, ferromagnetic fcc Co (lower in r²SCAN than its usual form) and grey Sn.", "r²SCAN puts the magnetic metals Cr, Fe and Co too low in energy beside many of their compounds, so one that has been made can seem unstable, most of all where that element is among its competing phases. In our tests, the formation energies of CoSb, Co₂P, Zr₂Co, HfCo₂, FeGe, FeSi and Cr₃Si lay about 0.1 to 0.2 eV per atom above measured ones, but those of Pt's alloys with Cr or Fe (CrPt₃, FePt, FePt₃ and Fe₃Pt) lay about as far below. r²SCAN puts grey tin, the reference for Sn, about 0.1 eV per atom too far below white tin, the metal (against the real difference in Mehl et al., arXiv:2010.07168). So a metal's formation energy can be about 0.1 eV too high for each Sn atom, as our fit to measured intermetallics also finds, with a wide scatter. That changes its energy above the hull only where elemental Sn is a competing phase.", "r²SCAN can give a metal moments that are too large, or that the real one lacks, and can choose the wrong order."], "caution": "Some of these results are doubtful; see the notes after them.", "structure": {"origin_choice": 2, "cell": {"a": 4.237, "c": 6.196}, "sites": [["Mg", "2c", 0.25, 0.25, 0.2798], ["Co", "2a", 0.75, 0.25, 0], ["Sn", "2c", 0.25, 0.25, 0.7608]], "relaxed_in": "r²SCAN", "before_relaxation": {"source": "a calculated one from the Alexandria database", "space_group": "P4/nmm", "origin_choice": 2, "cell": {"a": 4.217, "c": 6.247}, "sites": [["Mg", "2c", 0.25, 0.25, 0.2803], ["Co", "2a", 0.75, 0.25, 0], ["Sn", "2c", 0.25, 0.25, 0.7572]]}}, "values": {"formation_energy_eV_per_atom": -0.045, "energy_above_hull_meV_per_atom": 85, "cohesive_energy_eV_per_atom": 3.28, "band_gap_eV": 0.0, "states_at_fermi_level_per_eV_per_atom": 0.42, "unenhanced_sommerfeld_coefficient_mJ_per_K2_per_mol_of_atoms": 0.99, "density_g_per_cm3": 6.03, "volume_Å3_per_atom": 18.54, "magnetic_order": "antiferromagnetic", "kind_of_order_is_decided_in_this_method": true, "net_moment_μB_per_formula_unit": 0.0, "formation_energy_with_spin_orbit_eV_per_atom": -0.045, "band_gap_with_spin_orbit_eV": 0.0, "states_at_fermi_level_with_spin_orbit_per_eV_per_atom": 0.42, "dimensions_of_bonding": 3, "is_polar": false, "nearest_neighbours_Å": {"Co–Sn": 2.59, "Mg–Co": 2.74}, "neighbours": {"Mg": "4 Co at 2.74 Å and 5 Sn (1 at 2.98 and 4 at 3.01 Å) [1 more Sn at 3.22 Å]", "Co": "4 Sn at 2.59 Å, 4 Mg at 2.74 Å and 4 Co at 3.00 Å", "Sn": "4 Co at 2.59 Å and 5 Mg (1 at 2.98 and 4 at 3.01 Å) [1 more Mg at 3.22 Å]"}, "lowest_mixture_of_other_formulas": [{"formula": "Mg2Sn", "space_group": "Fm-3m", "share_of_atoms": 0.5, "formation_energy_eV_per_atom": -0.26, "structure_is_from": "the Materials Project"}, {"formula": "Co", "share_of_atoms": 0.333}, {"formula": "Sn", "share_of_atoms": 0.167}], "energy_above_that_mixture_meV_per_atom": 85}, "notes_on_the_results": {"notes": ["Another structure of this formula, one from OQMD in space group Pnma, lies 2 meV per atom above the crystal, which counts as a tie, and has nearly the same volume.", "The relaxed crystal is itself among the listed phases, one built by analogy with a form of MgCoGe.", "In its magnetic order, a distortion strains the crystal by up to 1.0%, which is averaged out in the structure that is given."]}, "run_times": {"relaxation_and_ground_state": ["The learned potential PET-OMat, first guess at the structure, which DFT may not use (6 atoms): 8 s on 4 vCPUs (Intel Xeon).", "r²SCAN single point, 11 runs: from 7 s (6 atoms, 392 k-points, light settings) to 27 s (6 atoms, 800 k-points, spin-polarised) on 4 vCPUs (AMD EPYC), summing to 2.7 min.", "r²SCAN single point, 7 runs (spin-polarised): from 7 s (12 atoms, 200 k-points, light settings) to 15 s (24 atoms, 100 k-points, light settings) on 16 vCPUs (AMD EPYC), summing to 79 s.", "r²SCAN relaxation, 4 runs (spin-polarised): from 12 s (6 atoms, 384 k-points, 7 steps) to 18 s (6 atoms, 384 k-points, 5 steps) on 16 vCPUs (AMD EPYC), summing to 60 s.", "r²SCAN single point with band energies (12 atoms, 400 k-points, bands at 185 k-points, spin-polarised): 35 s on 16 vCPUs (AMD EPYC).", "r²SCAN single point with density of states (12 atoms, 75 k-points, 600-point k-mesh for the density of states, spin-polarised): 17 s on 16 vCPUs (AMD EPYC).", "r²SCAN+SOC single point with density of states (12 atoms, 75 k-points, 600-point k-mesh for the density of states): 39 s on 16 vCPUs (AMD EPYC).", "Together these used 73 vCPU-minutes."]}}